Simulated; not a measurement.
{"formula": "GaAlN2", "space_group": "P-4m2", "property": "refractive index and optical absorption", "method": {"name": "r²SCAN by independent particles, moved to HSE06's gap, without excitons, local fields, phonons or spin–orbit coupling", "program": "dft", "known_error": "In our tests on 54 crystals with direct gaps over 1.2 eV, it missed the refractive index measured below the gap by 3% on average, while Abbe numbers were about a quarter too high, and absorption near the edge was often only half the measured."}, "notes": ["The remaining notes are on the crystal's structure and ground state.", "The gap in r²SCAN is typically 20 to 30% too narrow, by our tests."], "caution": "The crystal's structure or ground state is in some doubt; see the notes after the results.", "structure": {"cell": {"a": 3.139, "c": 4.423}, "sites": [["Ga", "1a", 0, 0, 0], ["Al", "1c", 0.5, 0.5, 0.5], ["N", "2g", 0, 0.5, 0.2609]], "relaxed_in": "r²SCAN", "starting_structure": "a calculated one from the Open Quantum Materials Database"}, "values": {"refractive_index_at_long_wavelengths": 2.12, "electronic_permittivity": 4.47, "refractive_index_at_589_nm": 2.16, "refractive_index_at_589_nm_by_polarisation": {"across c": 2.16, "along c": 2.17}, "birefringence_at_long_wavelengths": 0.006, "birefringence_at_589_nm": 0.005, "abbe_number": 33, "onset_of_direct_absorption_at_1_per_μm_eV": 4.19, "onset_above_band_gap_eV": 0.02, "onset_of_direct_absorption_at_10_per_μm_eV": 5.01, "direct_absorption_at_589_nm_per_μm": 0, "efficiency_of_an_ideal_solar_cell_0.5_μm_thick_by_direct_absorption_percent": 0.0}, "measured": ["Measured on Al0.5Ga0.5N (alloy, P63mc): electronic permittivity 4.4 (film, in the basal plane, infrared ellipsometry)."], "ground_state": {"method": "r²SCAN", "program": "dft", "energy_above_hull_meV_per_atom": 16, "magnetic_order": "none"}, "notes_on_the_results": {"notes": ["Every transition is moved up by 0.80 eV, which makes the least direct gap 4.17 eV, as in HSE06. That is also its band gap.", "The transition across r²SCAN's least direct gap, at Γ, is allowed: its Kane energy 2|p|²/m is 8.13 eV, as a mean over polarisations (12 across c and 0.00 along c). That is summed over the 2 transitions within about 0.03 eV of the lowest.", "Some polarisation reaches 1 per μm at 4.18 eV, and at 4.37 eV all of them do, a spread of 0.20 eV. By axis, it is first reached at 4.18 eV across c and 4.37 eV along c.", "Up to 11 eV, the mean ε₂, smoothed, has a peak of 8.0 at 8.0 eV.", "The onsets share the error of HSE06's gap. In our tests on crystals other than halides to which it gave 4 to 6 eV, HSE06 missed 14 measured band gaps by 0.4 eV on average, nearly always too narrow, and 28 edges of absorption by as much, either way.", "The remaining notes are on the crystal's structure and ground state.", "Another structure of this formula, one from the Materials Project in space group P3m1, lies 8 meV per atom below the crystal."]}, "run_times": {"this_property": ["HSE06 single point with band energies (4 atoms, 108 k-points, bands at 1 k-point): 5 s on 16 vCPUs (AMD EPYC).", "r²SCAN single point with independent-particle optics, 2 runs (4 atoms, 392 k-points): 5 s (1 k-point for the optics, 7 empty bands) and 16 s (12 empty bands) on 4 vCPUs (AMD EPYC).", "Together these used 2.7 vCPU-minutes."]}}